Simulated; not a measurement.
{"property": "hyperfine couplings of a paramagnetic defect, as ESR and ENDOR would see them", "host": "bixbyite In₂O₃", "formula": "In2O3", "defect": "Ga on a site of In next to Mo on a site of In", "symbol": "Ga_In–Mo_In", "charge": 2, "spin_S": "1/2", "lies_on": "site 2 of In's 2 kinds (6 O at a mean 2.19 Å in the crystal) and site 2 of In's 2 kinds (6 O at a mean 2.19 Å in the crystal)", "method": "Every coupling is calculated by DFT, and not measured, in the plane-wave PAW program VASP 6.6.1 (a patched build), with the tensors as in Szász, Hornos, Marsman and Gali (Phys. Rev. B 88, 075202). Each is under its method's name: the screened hybrid HSE06; DD-PBE0, an unscreened hybrid with a share of 1/ε∞ = 0.232 of exact exchange (with ε∞ from r²SCAN in our DFT code); the meta-GGA r²SCAN; or the GGA PBEsol. With less exact exchange a trapped carrier tends to spread further. The cell has 160 sites, on r²SCAN's lattice from our DFT code, with one mean-value k-point, a cutoff of 405 eV and the PAW files Ga_d_GW, In_d, Mo_sv_GW and O. The starting structure and the spin came from an earlier search over sites, shapes and spins, in r²SCAN and HSE06 in our DFT code. HSE06 relaxed it at that spin, aiming at forces under 0.05 eV/Å. Each method was then made self-consistent at that one structure and spin, from HSE06's orbitals. To show the one k-point's error, which is probably smaller in the hybrids, PBEsol was also run on a 2×2×2 Monkhorst–Pack mesh. The contact term includes VASP's perturbative term for the core's polarisation at Mo and O, which VASP finds with a GGA's potential in every method. It leaves out the frozen core's polarisation at Ga and In. The calculation is scalar-relativistic, with no spin–orbit coupling, and so has no g shift and no orbital term. It has no vibrations either. Nuclear spins, moments and abundances are from EasySpin's table, after Stone (IAEA INDC(NDS)-0658 and 0650).", "lab_check": "For transition-metal guests' own nuclei, the method missed its check against 28 measured couplings: HSE06's median error in a coupling's size was 39%, with 8 within 30%. DD-PBE0's was 39%, r²SCAN's 51% and PBEsol's 48%. Even the 16 d³ and d⁵ ions of V to Fe, which have little orbital moment, were all too small in size in HSE06, by 30 to 57%. The 5 d⁷ and d⁸ ions of Co, Ni and Cu, whose orbital term is left out, were all too large, by 15 to 216%. For nuclei other than transition-metal guests' own, the method passed its check against 73 measured couplings of 45 centres: HSE06's median error in a coupling's size was 7%, with 65 within 30%. DD-PBE0's was 7%, r²SCAN's 10% and PBEsol's 19%. HSE06's median error in 16 measured quadrupole couplings' sizes was 8%, and 58 of 71 centres had the point group of their source's model. Signs weren't checked, and many of the measured values were read from abstracts or from others' tables. Another 8 measured centres have no finished calculation.", "known_error": "In tests in HSE06 on a few centres, the largest coupling of the atom with the most spin changed by up to 7% in a cell twice as large (5 centres, in SiC, AlN, Si₃N₄ and HfO₂), by up to 3% with a higher cutoff and finer grids (9 centres), and by under 1% when relaxed further (10). In the first two of those tests, weaker couplings changed by up to 11% and 6%. All of those were at the Γ point. For five more centres in smaller cells of InGaZnO₄, In₂O₃ and ZnO, three of them at a mean-value point, the higher cutoff and finer grids changed none by over 4%. In narrower gaps the spin reaches further, and the errors are larger: for Se⁺ in Si, in PBEsol, 512 sites on a mesh changed the nearest Si's coupling by about 20%, and a weaker one by over a factor of two. Each PAW file was tested on a few small radicals or free ions, against all-electron X2C in PySCF in the same functional, with the coupling's operator by our own code. Each isotope below has VASP's error in a for the worst test with s-like spin, and for the worst with pure p or d spin, whose a comes from polarisation alone, where there was such a test. Those errors are percentages of the all-electron HSE06 value, and a positive one lies on the side away from zero. With p or d spin, much of r²SCAN's and PBEsol's difference from HSE06 in a is this error in the core's treatment, so b and the atoms' spins compare the functionals more fairly. The field gradients weren't tested in that way. Quadrupole couplings of B, Zn, Ga, Ge and In may be somewhat off. Searching 61 defects again, with three times the random moves, found a lower state at 7 of their 183 stable charges (4%).", "definitions": "Couplings are for H = S·A·I, with the state's whole spin S, and include the sign of the isotope's magnetic moment. The isotropic part a is the contact term. The axial part b is half of the dipolar principal value of largest size, so an axial tensor has a + 2b along its axis and a − b across it. At g = 2, 28.0 MHz splits a line by 1 mT. Vzz is the electric field gradient's principal value of largest size, and η is |Vxx − Vyy|/|Vzz|. In the methods other than HSE06, b and Vzz are from the principal values whose axes lie nearest to HSE06's. An atom's spin is the net spin, in electrons, of all the space that is nearer to it than to any other atom, so a vacancy's is shared among its neighbours. The parts by angular momentum are those within its PAW sphere, which misses much of a diffuse orbital and can take in some of a neighbour's. Places are in Å from the defect's middle. They and the axes are in the Cartesian frame of the primitive cell below. A small v is a vacancy.", "notes": ["In PBEsol on the mesh a level is partly filled, or a filled one lies above an empty one, so there the state isn't a gapped ground state at this spin.", "Spin lies in the d shell of Mo. Except in high-spin d⁵ and octahedral d³, the missing orbital term can change its couplings by up to a factor of three, or even their sign."], "structure_in_HSE06": {"in_words": "One Ga lies on a 6-fold site of In, with 5 O at 1.89 to 2.10 Å. One Mo lies on a 6-fold site of In, with 6 O at 1.82 to 2.21 Å. Those two atoms are 3.51 Å apart.", "atoms_as_element_x_y_z_spin": ["Ga -0.10 -1.18 1.30 0.00", "Mo 0.10 1.18 -1.30 0.82", "O -1.31 0.70 -0.25 -0.01", "O 1.30 -2.00 2.28 0.00", "O 1.49 0.56 -2.45 0.00", "O 1.17 2.52 -0.41 0.05", "O -0.88 2.57 -2.25 0.05", "O -0.89 0.20 2.50 0.00", "O 1.15 -0.13 0.13 0.02", "O -0.89 -2.22 -0.21 0.00", "O -1.37 -2.45 2.39 0.00", "O -1.03 -0.08 -2.70 0.02"]}, "spin_on_all_atoms_by_element": {"HSE06": {"Ga": 0.0, "In": 0.03, "Mo": 0.82, "O": 0.15}, "DD-PBE0": {"Ga": 0.0, "In": 0.03, "Mo": 0.82, "O": 0.15}, "r²SCAN": {"Ga": 0.0, "In": 0.04, "Mo": 0.8, "O": 0.16}, "PBEsol": {"Ga": 0.0, "In": 0.11, "Mo": 0.62, "O": 0.26}, "PBEsol on the mesh": {"Ga": 0.0, "In": 0.14, "Mo": 0.57, "O": 0.29}}, "isotopes": {"⁹⁵Mo": {"I": "5/2", "γ/2π_MHz/T": -2.788, "Q_barn": -0.022, "natural_abundance_percent": 15.92, "tests_on_radicals": {"with pure d spin": {"all_electron_a_in_HSE06_MHz": 182, "VASP's_error_percent": {"HSE06": -7, "r²SCAN": -14, "PBEsol": -7}}}}, "⁶⁹Ga": {"I": "3/2", "γ/2π_MHz/T": 10.248, "Q_barn": 0.171, "natural_abundance_percent": 60.108, "tests_on_radicals": {"with s-like spin": {"all_electron_a_in_HSE06_MHz": 1783, "VASP's_error_percent": {"HSE06": -1, "r²SCAN": -3, "PBEsol": 0}}, "with pure p spin": {"all_electron_a_in_HSE06_MHz": -310, "VASP's_error_percent": {"HSE06": 22, "r²SCAN": 31, "PBEsol": 5}}, "VASP's_error_in_b_in_HSE06_percent": -2}}, "¹¹⁵In": {"I": "9/2", "γ/2π_MHz/T": 9.386, "Q_barn": 0.77, "natural_abundance_percent": 95.71, "tests_on_radicals": {"with s-like spin": {"all_electron_a_in_HSE06_MHz": 3007, "VASP's_error_percent": {"HSE06": -3, "r²SCAN": 0, "PBEsol": 1}}, "with pure p spin": {"all_electron_a_in_HSE06_MHz": -489, "VASP's_error_percent": {"HSE06": -3, "r²SCAN": 2, "PBEsol": -2}}, "VASP's_error_in_b_in_HSE06_percent": 0}}, "¹⁷O": {"I": "5/2", "γ/2π_MHz/T": -5.774, "Q_barn": -0.0256, "natural_abundance_percent": 0.038, "tests_on_radicals": {"with s-like spin": {"all_electron_a_in_HSE06_MHz": -275, "VASP's_error_percent": {"HSE06": 3, "r²SCAN": 15, "PBEsol": 6}}, "with pure p spin": {"all_electron_a_in_HSE06_MHz": -58.8, "VASP's_error_percent": {"HSE06": 5, "r²SCAN": 69, "PBEsol": 19}}, "VASP's_error_in_b_in_HSE06_percent": 2}}}, "about_the_shells": "No symmetry was imposed on the runs. The approximate point group has those of the crystal's operations that keep the nearby atoms within 0.07 Å (0.2 Å in a flexible network, if its bonds match), and the main spins and their couplings within 15%, in HSE06 or on a mesh if one was run. Spins and tensors are averaged over it, since the supercell and its k-point often have less symmetry than the defect. Where they split like nuclei by more than that, the group found is too low. A shell is the nuclei of one element that lie about as far from the defect's middle and whose principal values match within about 5% of the largest, by symmetry or by chance. Its values are their mean, and its place, neighbours and axis are those of one of them. Only the defect's own atoms, those with the most spin and the most strongly coupled are given, and none that lies nearly as close to the defect's image in the next cell. The values are for one frozen structure, whose spin can be gathered on fewer atoms than ESR finds. A real centre that hops or tunnels between like distortions shows their average, and one on another of the host's sites may differ.", "approximate_point_group": "C1", "shells": [{"nucleus": "⁹⁵Mo", "count": 1, "role": "the defect's own and the one with the most spin in HSE06", "place_Å": "0.10 1.18 -1.30", "neighbours": "6 O at 1.82 to 2.21 Å", "spin_on_each_atom": {"HSE06": 0.82, "DD-PBE0": 0.817, "r²SCAN": 0.801, "PBEsol": 0.622, "PBEsol on the mesh": 0.571}, "spin_in_its_sphere_in_HSE06": {"s": 0.003, "d": 0.758, "f": 0.001}, "isotropic_a_MHz": {"HSE06": 94.8, "DD-PBE0": 96.7, "r²SCAN": 86.1, "PBEsol": 48.5, "PBEsol on the mesh": 44.3}, "core's_part_of_a_in_HSE06_MHz": 19.1, "axial_b_MHz": {"HSE06": 35.1, "DD-PBE0": 35.0, "r²SCAN": 31.8, "PBEsol": 26.6, "PBEsol on the mesh": 24.5}, "principal_values_in_HSE06_MHz": [165, 71.8, 47.5], "axis_of_b_in_HSE06": "0.84 0.01 -0.54", "quadrupole_coupling_eQVzz/h_MHz": {"HSE06": -2.75, "DD-PBE0": -2.74, "r²SCAN": -2.59, "PBEsol": -2.7, "PBEsol on the mesh": -2.51}, "η_in_HSE06": 0.32}, {"nucleus": "⁶⁹Ga", "count": 1, "role": "the defect's own", "place_Å": "-0.10 -1.18 1.30", "from_the_nearest_atom_with_the_most_spin_Å": 3.51, "neighbours": "5 O at 1.89 to 2.10 Å", "spin_on_each_atom": {"HSE06": 0.001, "DD-PBE0": 0.001, "r²SCAN": 0.002, "PBEsol": 0.003, "PBEsol on the mesh": 0.003}, "spin_in_its_sphere_in_HSE06": {"s": 0.001}, "isotropic_a_MHz": {"HSE06": 12.8, "DD-PBE0": 13.1, "r²SCAN": 18.8, "PBEsol": 42.3, "PBEsol on the mesh": 39.6}, "axial_b_MHz": {"HSE06": 0.55, "DD-PBE0": 0.55, "r²SCAN": 0.53, "PBEsol": 0.35, "PBEsol on the mesh": 0.41}, "principal_values_in_HSE06_MHz": [13.9, 12.3, 12.2], "axis_of_b_in_HSE06": "-0.19 -0.46 0.87", "quadrupole_coupling_eQVzz/h_MHz": {"HSE06": 6.94, "DD-PBE0": 6.97, "r²SCAN": 6.96, "PBEsol": 6.99, "PBEsol on the mesh": 7.0}, "η_in_HSE06": 0.51}, {"nucleus": "¹¹⁵In", "count": 1, "place_Å": "2.65 1.44 0.89", "from_the_nearest_atom_with_the_most_spin_Å": 3.37, "neighbours": "6 O at 2.11 to 2.30 Å", "spin_on_each_atom": {"HSE06": 0.01, "DD-PBE0": 0.01, "r²SCAN": 0.012, "PBEsol": 0.014, "PBEsol on the mesh": 0.013}, "spin_in_its_sphere_in_HSE06": {"s": 0.007, "p": 0.004, "d": 0.001}, "isotropic_a_MHz": {"HSE06": 199, "DD-PBE0": 203, "r²SCAN": 268, "PBEsol": 338, "PBEsol on the mesh": 303}, "axial_b_MHz": {"HSE06": 4.76, "DD-PBE0": 4.84, "r²SCAN": 4.85, "PBEsol": 5.08, "PBEsol on the mesh": 4.34}, "principal_values_in_HSE06_MHz": [208, 194, 194], "axis_of_b_in_HSE06": "0.82 -0.09 0.56", "quadrupole_coupling_eQVzz/h_MHz": {"HSE06": 173, "DD-PBE0": 173, "r²SCAN": 166, "PBEsol": 170, "PBEsol on the mesh": 170}, "η_in_HSE06": 0.64}, {"nucleus": "¹¹⁵In", "count": 1, "place_Å": "-2.42 1.46 -3.53", "from_the_nearest_atom_with_the_most_spin_Å": 3.38, "neighbours": "6 O at 2.12 to 2.29 Å", "spin_on_each_atom": {"HSE06": 0.009, "DD-PBE0": 0.009, "r²SCAN": 0.011, "PBEsol": 0.016, "PBEsol on the mesh": 0.012}, "spin_in_its_sphere_in_HSE06": {"s": 0.007, "p": 0.004, "d": 0.001}, "isotropic_a_MHz": {"HSE06": 186, "DD-PBE0": 190, "r²SCAN": 257, "PBEsol": 390, "PBEsol on the mesh": 286}, "axial_b_MHz": {"HSE06": 4.68, "DD-PBE0": 4.75, "r²SCAN": 4.77, "PBEsol": 4.68, "PBEsol on the mesh": 4.31}, "principal_values_in_HSE06_MHz": [195, 181, 181], "axis_of_b_in_HSE06": "0.85 0.05 0.53", "quadrupole_coupling_eQVzz/h_MHz": {"HSE06": 122, "DD-PBE0": 122, "r²SCAN": 117, "PBEsol": 122, "PBEsol on the mesh": 123}, "η_in_HSE06": 0.77}, {"nucleus": "¹¹⁵In", "count": 1, "place_Å": "-2.38 -1.09 -1.34", "from_the_nearest_atom_with_the_most_spin_Å": 3.36, "neighbours": "6 O at 2.15 to 2.35 Å", "spin_on_each_atom": {"HSE06": 0.003, "DD-PBE0": 0.003, "r²SCAN": 0.003, "PBEsol": 0.004, "PBEsol on the mesh": 0.005}, "spin_in_its_sphere_in_HSE06": {"s": 0.002, "p": 0.001}, "isotropic_a_MHz": {"HSE06": 65.8, "DD-PBE0": 66.9, "r²SCAN": 87.4, "PBEsol": 108, "PBEsol on the mesh": 131}, "axial_b_MHz": {"HSE06": 0.88, "DD-PBE0": 0.88, "r²SCAN": 0.81, "PBEsol": 0.66, "PBEsol on the mesh": 0.71}, "principal_values_in_HSE06_MHz": [67.6, 65.1, 64.9], "axis_of_b_in_HSE06": "0.83 0.53 -0.17", "quadrupole_coupling_eQVzz/h_MHz": {"HSE06": 207, "DD-PBE0": 207, "r²SCAN": 195, "PBEsol": 199, "PBEsol on the mesh": 199}, "η_in_HSE06": 0.32}, {"nucleus": "¹¹⁵In", "count": 1, "place_Å": "2.61 -1.11 -1.24", "from_the_nearest_atom_with_the_most_spin_Å": 3.39, "neighbours": "6 O at 2.14 to 2.34 Å", "spin_on_each_atom": {"HSE06": 0.003, "DD-PBE0": 0.003, "r²SCAN": 0.003, "PBEsol": 0.004, "PBEsol on the mesh": 0.005}, "spin_in_its_sphere_in_HSE06": {"s": 0.002, "p": 0.001}, "isotropic_a_MHz": {"HSE06": 59.9, "DD-PBE0": 60.9, "r²SCAN": 77.8, "PBEsol": 103, "PBEsol on the mesh": 121}, "axial_b_MHz": {"HSE06": 0.99, "DD-PBE0": 1.0, "r²SCAN": 0.95, "PBEsol": 0.85, "PBEsol on the mesh": 0.83}, "principal_values_in_HSE06_MHz": [61.9, 59.0, 58.9], "axis_of_b_in_HSE06": "0.84 -0.52 -0.16", "quadrupole_coupling_eQVzz/h_MHz": {"HSE06": 188, "DD-PBE0": 188, "r²SCAN": 177, "PBEsol": 180, "PBEsol on the mesh": 180}, "η_in_HSE06": 0.63}, {"nucleus": "¹⁷O", "count": 1, "place_Å": "-0.88 2.57 -2.25", "from_the_nearest_atom_with_the_most_spin_Å": 1.95, "neighbours": "1 Mo at 1.95 Å and 3 In at 2.29 to 2.32 Å", "spin_on_each_atom": {"HSE06": 0.049, "DD-PBE0": 0.05, "r²SCAN": 0.051, "PBEsol": 0.045, "PBEsol on the mesh": 0.042}, "spin_in_its_sphere_in_HSE06": {"p": 0.023}, "isotropic_a_MHz": {"HSE06": -3.23, "DD-PBE0": -3.19, "r²SCAN": -8.25, "PBEsol": -7.05, "PBEsol on the mesh": -5.99}, "core's_part_of_a_in_HSE06_MHz": 4.22, "axial_b_MHz": {"HSE06": -7.8, "DD-PBE0": -7.77, "r²SCAN": -7.37, "PBEsol": -6.3, "PBEsol on the mesh": -5.83}, "principal_values_in_HSE06_MHz": [-18.8, 5.32, 3.82], "axis_of_b_in_HSE06": "0.40 0.57 0.72", "quadrupole_coupling_eQVzz/h_MHz": {"HSE06": 2.48, "DD-PBE0": 2.46, "r²SCAN": 2.37, "PBEsol": 1.95, "PBEsol on the mesh": 1.82}, "η_in_HSE06": 0.25}, {"nucleus": "¹⁷O", "count": 1, "place_Å": "1.17 2.52 -0.41", "from_the_nearest_atom_with_the_most_spin_Å": 1.94, "neighbours": "1 Mo at 1.94 Å and 3 In at 2.25 to 2.36 Å", "spin_on_each_atom": {"HSE06": 0.046, "DD-PBE0": 0.047, "r²SCAN": 0.048, "PBEsol": 0.047, "PBEsol on the mesh": 0.04}, "spin_in_its_sphere_in_HSE06": {"p": 0.02}, "isotropic_a_MHz": {"HSE06": -2.76, "DD-PBE0": -2.75, "r²SCAN": -7.68, "PBEsol": -6.89, "PBEsol on the mesh": -5.88}, "core's_part_of_a_in_HSE06_MHz": 3.75, "axial_b_MHz": {"HSE06": -7.55, "DD-PBE0": -7.52, "r²SCAN": -7.18, "PBEsol": -6.72, "PBEsol on the mesh": -5.55}, "principal_values_in_HSE06_MHz": [-17.9, 5.82, 3.75], "axis_of_b_in_HSE06": "0.49 -0.59 0.65", "quadrupole_coupling_eQVzz/h_MHz": {"HSE06": 2.15, "DD-PBE0": 2.13, "r²SCAN": 2.06, "PBEsol": 1.69, "PBEsol on the mesh": 1.54}, "η_in_HSE06": 0.16}], "agreement_between_methods": {"about": "Each is against HSE06. The overlap is 1 − Σ|s − s′|/Σ(|s| + |s′|) over all atoms, and is 1 where their spins are the same. The counts and the mean are over the shells above that have a principal value of 5 MHz or more in HSE06, and the mean is of the changes' sizes, in the principal value whose axis lies nearest to that of HSE06's largest. DD-PBE0 has nearly HSE06's share of exact exchange in this host, so their agreement is little test.", "DD-PBE0": {"overlap_of_the_atoms'_spins": 1.0, "shells_with_the_same_sign_of_a": "8 of 8", "same_strongest_shell": true, "mean_change_in_the_largest_principal_value_percent": 1}, "r²SCAN": {"overlap_of_the_atoms'_spins": 0.98, "shells_with_the_same_sign_of_a": "8 of 8", "same_strongest_shell": true, "mean_change_in_the_largest_principal_value_percent": 28}, "PBEsol": {"overlap_of_the_atoms'_spins": 0.79, "shells_with_the_same_sign_of_a": "8 of 8", "same_strongest_shell": false, "mean_change_in_the_largest_principal_value_percent": 71}}, "host_crystal": {"space_group": "Ia-3", "primitive_cell_Å": ["5.0785 5.0785 5.0785", "5.0785 -5.0785 -5.0785", "-5.0785 5.0785 -5.0785"], "supercell_matrix": [[-1, 1, 0], [-1, -1, -2], [-1, -2, -1]], "nearest_image_Å": 14.4}, "run_times": ["a rough start in PBEsol or PBEsol+U, an HSE06 relaxation, and the couplings in HSE06 and then in the three other methods, and in PBEsol on a mesh, in VASP (160 atoms): 34,165 s on 32 vCPUs (Intel Xeon)."]}